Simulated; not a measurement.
{"material": "amorphous Al₇₆La₁₆Ti₈ oxide", "nominal_atomic_percent": {"Al": 29.92, "La": 6.3, "O": 60.63, "Ti": 3.15}, "how_its_cells_were_made": "The learned potential PET-MAD-S 1.6 cooled 6 melts of about 100 atoms (starting temperature 2700 to 3400 K) at 58 to 74 K/ps, with its pressure corrected to DFT's, to 45% of their starting temperature, and then to 300 K in a few ps. VASP, in r²SCAN+rVV10 without spin, then relaxed each glass's atoms and volume at 0 K. Springs kept the hot anions from pairing. So fast a quench leaves more disorder than a real glass has, and the composition may really crystallise or unmix.", "cell": "Number 5 of 6. One cell's values scatter about the glass's.", "atoms_in_the_cell": {"Al": 30, "La": 6, "O": 62, "Ti": 4}, "structure": {"method": "A learned potential's quench, last relaxed in r²SCAN+rVV10 by our DFT code.", "cubic_cell_side_angstrom": 10.71, "positions_angstrom": {"Al": [[0.82, 2.44, 7.37], [9.44, 4.66, 0.33], [1.75, 8.25, 1.28], [3.95, 6.76, 5.22], [5.16, 2.14, 6.45], [4.8, 4.03, 9.18], [0.9, 5.66, 1.75], [1.72, 1.05, 10.05], [2.43, 1.7, 4.96], [2.22, 8.96, 8.9], [8.55, 6.19, 5.48], [6.76, 8.17, 5.33], [9.46, 3.92, 3.44], [3.09, 4.2, 6.78], [3.46, 0.56, 7.89], [4.2, 7.18, 0.1], [3.27, 0.11, 2.87], [10.03, 1.38, 4.6], [9.96, 6.56, 8.44], [6.53, 0.5, 8.96], [3.93, 2.49, 1.07], [7.73, 8.39, 8.14], [4.34, 10.14, 0.42], [7.16, 2.96, 4.58], [10.31, 9.46, 9.68], [6.38, 10.57, 3.53], [4.11, 3.91, 3.89], [7.73, 0.25, 6.31], [9.51, 1.78, 9.73], [1.38, 2.77, 2.28]], "La": [[0.87, 5.93, 5.64], [8.14, 3.8, 7.48], [0.38, 9.59, 5.97], [6.4, 5.72, 2.55], [9.32, 8.5, 3.01], [7.06, 2.35, 1.19]], "O": [[2.63, 6.73, 0.84], [2.61, 1.79, 3.17], [8.95, 2.75, 4.91], [4.67, 10.24, 3.87], [0.02, 0.55, 10.17], [9.94, 4.98, 1.99], [5.99, 10.45, 10.41], [3.69, 1.13, 6.11], [7.14, 9.67, 2.25], [2.14, 2.21, 0.66], [2.69, 9.66, 1.67], [6.95, 1.47, 3.42], [4.39, 0.82, 1.54], [0.64, 7.37, 2.32], [4.4, 5.68, 3.94], [2.85, 3.5, 5.11], [9.47, 2.9, 0.32], [7.6, 7.24, 1.14], [2.07, 1.62, 8.38], [7.33, 10.08, 7.81], [1.87, 4.43, 2.51], [9.97, 7.76, 5.24], [3.08, 10.49, 9.77], [2.3, 10.48, 4.49], [9.8, 5.3, 4.46], [4.48, 3.42, 7.51], [7.38, 4.73, 5.59], [8.95, 5.62, 9.56], [7.77, 1.63, 9.43], [1.0, 8.59, 10.43], [7.68, 3.84, 3.03], [8.78, 9.51, 10.7], [10.05, 2.51, 8.24], [4.7, 3.54, 2.25], [10.6, 2.49, 3.13], [9.43, 8.23, 8.55], [4.97, 8.53, 0.84], [3.12, 9.6, 7.27], [7.09, 9.88, 5.04], [7.54, 7.46, 6.68], [2.6, 7.97, 5.03], [0.76, 9.73, 8.27], [3.3, 7.63, 9.34], [6.36, 4.81, 8.82], [3.28, 5.87, 6.49], [5.04, 8.1, 5.47], [9.53, 5.71, 6.98], [6.92, 1.82, 6.32], [5.14, 1.0, 8.05], [6.8, 7.78, 9.48], [1.4, 4.05, 7.18], [7.55, 7.16, 4.14], [5.35, 3.06, 4.88], [4.96, 2.79, 10.4], [0.6, 5.35, 10.66], [0.85, 1.65, 5.74], [7.56, 4.64, 0.62], [3.24, 4.85, 9.32], [0.99, 6.72, 8.23], [5.31, 5.87, 0.25], [10.16, 10.47, 3.8], [9.4, 0.43, 6.15]], "Ti": [[6.99, 5.96, 10.13], [3.6, 9.48, 5.4], [7.13, 8.92, 0.52], [2.0, 6.07, 9.64]]}}, "density": {"method": "The volume that VASP's r²SCAN+rVV10 gave after the learned potential's quench.", "known_error": "It was 4% from the measured density (root mean square) in 45 oxide glasses and dense films.", "g_per_cm3": 3.82}, "thermal_conductivity": {"method": "Calculated by the harmonic theory of Allen and Feldman, in r²SCAN+rVV10 without spin, by our plane-wave PAW DFT code. That relaxed the cell's atoms again at its volume, to 0.003 eV/Å, and found its force constants by perturbation theory, at 500 eV and Γ. They were interpolated to 4×4×4 wavevectors, with the long-ranged forces of the Born charges. A mode's diffusivity sums its couplings to the others by the heat flux, and we gave that sum's delta function a Gaussian's standard deviation of 1.3 meV, which is four spacings of the lower half of the modes. The modes have Bose–Einstein statistics, and the structure is frozen at every temperature. Anharmonicity, the long free paths of sound waves, any electrons' heat and a film's interfaces are left out.", "known_error": "It usually reads low, and it failed its check on films. For about 55 bulk oxide glasses at room temperature, it gave a median 0.8 of the measured value, and 0.65 to 1.1 for eight in ten. About a quarter of those were measured as diffusivities, which we multiplied by our own heat capacities. For 19 oxide and nitride films the median was 0.8 too, but that range was 0.5 to 1.6, and it predicted the changes between one laboratory's films no better than assuming none. In–Zn and In–Ga–Zn oxides read 0.45 to 0.75, and no oxide of Hf or Zr could be checked. Other temperatures are nearly unchecked, and the cold values can be much lower still, as Si₃N₄'s was at 100 K.", "at_300_k_w_per_m_k": 1.12, "along_x_y_and_z_at_300_k_w_per_m_k": [1.11, 1.15, 1.1], "by_temperature_w_per_m_k": {"100 K": 0.45, "150 K": 0.695, "200 K": 0.882, "250 K": 1.02, "300 K": 1.12, "400 K": 1.25, "500 K": 1.32, "600 K": 1.37}}, "dielectric_response": {"method": "Perturbation theory in r²SCAN+rVV10 by our DFT code, on a shifted 2×2×2 mesh, with the ions' part from the harmonic modes at Γ. One soft mode can dominate that part in a cell.", "known_error": "These weren't themselves checked against measurements. In 356 oxide cells both constants were a median 2% above those of a method in VASP, whose static constant erred by about 25% against measured oxides. That one was 1.6 to 1.8 times too high for five of nine films with much La or Zr, and only 0.4 to 0.6 of the four highest measured constants, those of Nb₂O₅, SrTa₂O₆, LaLuO₃ and a bismuth borate.", "electronic_dielectric_constant": 3.24, "static_dielectric_constant": 11.4, "mean_born_charges_e": {"Al": 2.81, "La": 3.94, "O": -2.01, "Ti": 4.22}}, "run_times": ["r²SCAN+rVV10 relaxation, perturbation theory with a field and Allen–Feldman sums in our DFT code (102 atoms): 390 s on 16 vCPUs (AMD EPYC)."]}